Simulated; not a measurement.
{"formula": "AsPS3", "space_group": "Ima2", "property": "effective masses", "method": {"name": "r²SCAN+rVV10 without spin–orbit coupling or phonons, as the bare bands' conductivity masses, averaged over each edge's carriers at 300 K", "program": "The DFT code and BoltzTraP2 26.3.1", "known_error": "In our tests against HSE06 with spin–orbit coupling, r²SCAN's mean masses were 8% off for the electrons of 12 semiconductors and 13% off for the holes of nine, which were mostly too light."}, "notes": ["A carrier's mass is the harmonic mean over directions.", "The distance to the next band is the least at one k-point, among the states within 0.1 eV of the edge.", "Coordinates of k are in the reciprocal axes of the conventional cell.", "The remaining notes are on the crystal's structure and ground state.", "The gap in r²SCAN+rVV10 is typically 20 to 30% too narrow, by our tests."], "values": {"electron_mass_mₑ": 0.78, "electron_masses_by_direction_mₑ": {"along c": 0.42, "along a": 1.3, "along b": 1.4}, "electron_density_of_states_mass_mₑ": 0.85, "effective_density_of_conduction_states_at_300_K_per_cm3": 2e+19, "conduction_bottom_at": "zone-boundary point k = (1, 0, 0)", "distance_to_the_next_conduction_band_eV": 0.21, "hole_mass_mₑ": 0.89, "hole_masses_by_direction_mₑ": {"along b": 0.32, "along c": 5.9, "along a": 21}, "hole_density_of_states_mass_mₑ": 3.2, "effective_density_of_valence_states_at_300_K_per_cm3": 1.5e+20, "valence_top_at": "Γ", "distance_to_the_next_valence_band_eV": 0.0}, "structure": {"cell": {"a": 13.107, "b": 6.995, "c": 7.409}, "sites": [["As", "4b", 0.25, 0.0749, 0], ["P", "4b", 0.25, 0.0968, 0.4075], ["S", "4b", 0.25, 0.6023, 0.0879], ["S", "8c", 0.1278, 0.095, 0.2215]], "relaxed_in": "r²SCAN+rVV10", "starting_structure": "a calculated one from the Alexandria database"}, "ground_state": {"method": "r²SCAN+rVV10", "program": "dft", "energy_above_hull_meV_per_atom": 155, "magnetic_order": "none"}, "run_times": {"this_property": ["r²SCAN+rVV10 single point with band energies (10 atoms, 32 k-points, bands at 33 k-points): 20 s on 4 vCPUs (AMD EPYC).", "r²SCAN+rVV10 single point with band energies, 5 runs (10 atoms, 32 k-points): from 11 s (bands at 159 k-points) to 17 s (bands at 320 k-points) on 16 vCPUs (AMD EPYC), summing to 70 s.", "BoltzTraP2, band interpolation and Boltzmann transport (10 atoms, 5 bands, 601 irreducible k-points): 14 s on 4 vCPUs (AMD EPYC).", "Together these used 21 vCPU-minutes."]}}